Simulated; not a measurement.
{"formula": "Ba8AsN4", "space_group": "C2/m", "property": "a calculation that gave no result", "of": {"calculation": "the spins' linear response", "settings": {"transition": "Curie", "functional": "r2SCAN"}}, "method": {"name": "the spins' linear response, for the crystal as relaxed in r²SCAN+rVV10", "program": "dft"}, "caution": "The crystal's structure or ground state is in some doubt; see the notes after the results.", "structure": {"cell": {"a": 13.962, "b": 7.911, "c": 10.089, "beta": 129.91}, "sites": [["Ba", "4i", 0.0034, 0, 0.3232], ["Ba", "4i", 0.4889, 0, 0.3027], ["Ba", "8j", 0.2396, 0.2394, 0.304], ["As", "2a", 0, 0, 0], ["N", "4h", 0, 0.2676, 0.5], ["N", "4i", 0.2641, 0, 0.5212]], "relaxed_in": "r²SCAN+rVV10", "starting_structure": "a calculated one from the Alexandria database"}, "ground_state": {"method": "r²SCAN+rVV10", "program": "dft", "energy_above_hull_meV_per_atom": 60, "magnetic_order": "ferromagnetic", "kind_of_order_is_decided_in_this_method": false}, "notes_on_the_results": {"notes": ["The calculation in r²SCAN gave no ordering temperature. The response couldn't be completed, as happens where a moment dies on the finer mesh or the state is unstable, so there are no values.", "The remaining notes are on the crystal's structure and ground state.", "The magnetic order is undecided, since no order with opposed spins was tried. DFT often gives a metal weak moments that the real one lacks, so this one's may not be real."]}, "run_times": {"this_calculation": ["r²SCAN single point (13 atoms, 45 k-points, spin-polarised, light settings): 19 s on 4 vCPUs (AMD EPYC).", "r²SCAN single point with exchange couplings, stopped by an error (13 atoms, 245 k-points, spin-polarised): 8.4 min on 16 vCPUs (AMD EPYC).", "Together these used 2.3 vCPU-hours."]}}